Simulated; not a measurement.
{"material": "Fm-3m Pd(111) on Fddd TiGe₂(111)", "family": "joints between two conductors", "design": {"substrate": "TiGe2", "film": "Pd", "fit": 1}, "method": "One abrupt interface between two stoichiometric slabs in vacuum, at 0 K, with the film strained to the substrate. Indices are on the axes of each space group's standard setting. Each crystal was relaxed beforehand in r²SCAN+rVV10 in VASP. The learned potential PET-MAD ranked its faces and endings, and with D3 chose the arrangement, and but for magnetic metals and some other magnets set the film's thinning and inner displacements and each slab's far face, which DFT holds as they are. r²SCAN+rVV10 in our DFT code (PAW, 480 eV, dipole correction) relaxed up to 6 Å on each side of the interface, and the same atoms of each slab alone, for up to three pairs of endings. The values are those of the pair with the highest work of separation less the cost of its two cuts, which is the potential's less what the bare slabs gain in DFT.", "check_against_measurements": {"summary": "The works were compared with published values for 30 pairs. The 6 pairs of solid elements, whose values rest on estimated surface energies, were 0.27 J/m² off (root mean square), but the 24 of a metal on a carbide, nitride or boride, mostly measured as liquid drops and then raised by 28% (the median by which the solid metals' calculated surface energies exceed their liquids' measured surface tensions), were 1.3 J/m² too high on average, and their differences hardly beat predicting none (1.15 against 1.26 J/m²). The work functions of 41 faces, nearly all of elements, were 0.31 eV off, and 0.11 eV too low on average. Works between other compounds, and the distance, are unchecked. About a fifth of the library was added after this comparison: most of its magnets, ordered alloys and semimetals, every crystal of over 24 atoms, and those with Pr, Nd or a noble gas.", "properties": {"work of separation": {"bar": "missed, with an error in a change of 1.18 J/m², against a bar of 0.45 and 1.44 for predicting no change", "least_change_taken_as_resolved": "1.45 J/m²"}, "contact potential": {"bar": "missed, with an error in a change of 0.41 eV, against a bar of 0.30 and 0.82 for predicting no change", "least_change_taken_as_resolved": "0.45 eV"}}}, "warnings": ["Nothing tests how far the two crystals would react in time, or whether this interface could be grown. Other faces, endings or oxygen contents can give very different values."], "substrate": {"formula": "TiGe2", "space_group": "Fddd", "lattice_lengths_A": [5.016, 8.589, 8.74], "face": "(111)", "cells_in_the_ending": 1, "outer_planes_before_relaxing": "Ge, Ge at 1.0 Å, Ti at 1.3 Å, Ti at 2.3 Å", "on_the_relaxed_bare_face": "each element's outermost atom lies at a depth of 0.0 Å for Ge and 1.1 Å for Ti", "bare_work_function_eV": 4.45}, "film": {"formula": "Pd", "space_group": "Fm-3m", "lattice_lengths_A": [3.897, 3.897, 3.897], "face": "(111)", "cells_in_the_ending": 1, "outer_planes_before_relaxing": "Pd, Pd at 2.3 Å", "note": "The lattice lengths are the unstrained crystal's, and the bare levels the strained film's.", "bare_work_function_eV": 5.24}, "fit": "7 cells of Pd(111) on 2 of TiGe₂(111), with [1-21] along [1-10], in 48.5 Å² and 78 atoms; the film is strained by +4.2% and +1.1% in the plane and −2.3% along its normal", "values": {"work_of_separation_J_per_m2": 3.57, "shortest_distance_across_A": 2.28, "contact_potential_eV": 0.79}, "standard_errors": {}, "definitions": {"work_of_separation_J_per_m2": "The energy to part the interface into two relaxed slabs, with the film still strained.", "shortest_distance_across_A": "The shortest distance between an atom of the substrate and one of the film.", "contact_potential_eV": "The film's work function less the substrate's, on the bare faces that join."}, "search": ["the learned potential PET-MAD, with D3's dispersion, relaxed 32 placings, and has a work of separation of 3.65 J/m² for this one", "TiGe₂ ends, before relaxing and in one cell of its face, in Ge, Ge at 1.0 Å, Ti at 1.3 Å, Ti at 2.3 Å"], "other_endings": [], "bonding": "shortest distance across 2.28 Å (Pd–Ge, the film's atom first); contacts within 1.17 times their covalent radii and 0.7 Å of both atoms' shortest: Pd–Ge 28.9 per nm² at 2.28–2.73 Å, Pd–Ti 10.3 per nm² at 2.79–3.11 Å", "structure": {"cell_A": [[4.973, 0.0, 0.0], [-2.444, 9.754, 0.0], [0.0, 0.0, 38.4]], "symbols": "Ge Ge Ti Ti Ge Ge Ge Ge Ti Ti Ge Ge Ge Ge Ti Ti Ge Ge Ge Ge Ti Ti Ge Ge Ge Ge Ti Ti Ge Ge Ge Ge Ti Ti Ge Ge Pd Pd Pd Pd Pd Pd Pd Pd Pd Pd Pd Pd Pd Pd Pd Pd Pd Pd Pd Pd Pd Pd Pd Pd Pd Pd Pd Pd Pd Pd Pd Pd Pd Pd Pd Pd Pd Pd Pd Pd Pd Pd", "substrate_atoms": 36, "positions_from_the_learned_potential_A": [[1.3, 2.63, 7.57], [2.73, 0.47, 8.21], [3.84, 2.83, 8.63], [1.39, 4.83, 9.52], [1.39, 2.21, 10.01], [3.84, 4.21, 10.82], [3.87, 1.59, 11.17], [1.35, 3.56, 12.18], [1.34, 0.95, 12.46], [3.82, 2.9, 13.44], [3.76, 0.3, 13.77], [1.27, 2.19, 14.72], [2.56, 4.48, 15.12], [3.7, 1.66, 15.99], [0.05, 3.86, 16.25], [1.42, 0.89, 17.26], [2.17, 3.24, 17.83], [4.08, 0.69, 18.33], [2.56, 7.51, 7.57], [-0.98, 5.35, 8.21], [0.14, 7.7, 8.63], [-2.32, 9.71, 9.52], [2.65, 7.08, 10.01], [0.13, 9.08, 10.82], [0.16, 6.47, 11.17], [2.62, 8.44, 12.18], [2.61, 5.82, 12.46], [0.1, 7.77, 13.44], [0.04, 5.2, 13.77], [2.5, 7.08, 14.73], [-1.18, 9.33, 15.06], [0.04, 6.47, 16.07], [1.29, 8.74, 16.3], [2.3, 5.85, 17.36], [-1.23, 8.09, 17.69], [-0.43, 4.94, 18.49], [3.74, 2.85, 30.83], [4.57, 1.45, 28.64], [0.44, 0.05, 26.47], [3.8, 2.83, 24.26], [-0.36, 1.44, 21.98], [2.64, 1.56, 19.91], [-1.22, 5.63, 30.83], [-0.39, 4.24, 28.64], [0.45, 2.84, 26.47], [-1.11, 5.61, 24.33], [-0.27, 4.22, 22.01], [2.8, 4.21, 19.97], [1.26, 4.24, 30.83], [2.09, 2.84, 28.64], [2.93, 1.45, 26.47], [1.31, 4.22, 24.32], [2.1, 2.83, 22.16], [0.21, 2.74, 19.49], [-1.21, 8.42, 30.83], [-0.37, 7.02, 28.64], [0.46, 5.63, 26.47], [-1.19, 8.42, 24.3], [-0.34, 7.08, 22.16], [-1.71, 6.91, 19.77], [1.27, 7.03, 30.83], [2.11, 5.63, 28.64], [2.94, 4.24, 26.47], [1.33, 7.04, 24.31], [2.29, 5.61, 22.23], [0.82, 5.94, 20.12], [1.25, 1.45, 30.83], [2.08, 0.06, 28.64], [0.47, 8.42, 26.47], [1.28, 1.43, 24.29], [2.17, 0.03, 22.1], [-1.83, 9.59, 19.94], [3.73, 0.06, 30.83], [2.12, 8.42, 28.64], [2.96, 7.02, 26.47], [3.78, 0.06, 24.27], [2.11, 8.34, 22.02], [0.64, 8.49, 19.44]], "relaxed_positions_A": [[1.3, 2.63, 7.57], [2.73, 0.47, 8.21], [3.84, 2.83, 8.63], [1.39, 4.83, 9.52], [1.39, 2.21, 10.01], [3.84, 4.21, 10.82], [3.87, 1.59, 11.17], [1.35, 3.56, 12.18], [1.34, 0.95, 12.46], [3.81, 2.91, 13.44], [3.78, 0.31, 13.8], [1.29, 2.21, 14.73], [2.54, 4.51, 15.13], [3.73, 1.68, 16.01], [0.04, 3.88, 16.26], [1.39, 0.92, 17.29], [2.19, 3.26, 17.85], [4.05, 0.71, 18.36], [2.56, 7.51, 7.57], [-0.98, 5.35, 8.21], [0.14, 7.7, 8.63], [-2.32, 9.71, 9.52], [2.65, 7.08, 10.01], [0.13, 9.08, 10.82], [0.16, 6.47, 11.17], [2.62, 8.44, 12.18], [2.61, 5.82, 12.46], [0.09, 7.78, 13.44], [0.05, 5.2, 13.8], [2.5, 7.11, 14.73], [-1.17, 9.35, 15.08], [0.02, 6.5, 16.11], [1.3, 8.75, 16.33], [2.32, 5.87, 17.41], [-1.21, 8.12, 17.74], [-0.38, 4.96, 18.5], [3.76, 2.82, 30.86], [4.6, 1.42, 28.67], [0.46, 0.03, 26.5], [3.83, 2.81, 24.27], [-0.33, 1.4, 21.99], [2.61, 1.56, 19.94], [-1.2, 5.61, 30.86], [-0.37, 4.21, 28.67], [0.47, 2.81, 26.5], [-1.09, 5.59, 24.35], [-0.25, 4.2, 22.04], [2.83, 4.21, 19.99], [1.28, 4.21, 30.86], [2.12, 2.82, 28.67], [2.95, 1.42, 26.5], [1.33, 4.21, 24.35], [2.12, 2.82, 22.19], [0.19, 2.73, 19.48], [-1.19, 8.39, 30.86], [-0.35, 7.0, 28.67], [0.48, 5.6, 26.5], [-1.17, 8.41, 24.33], [-0.3, 7.06, 22.19], [-1.65, 6.89, 19.8], [1.29, 7.0, 30.86], [2.13, 5.6, 28.67], [2.96, 4.21, 26.5], [1.36, 7.02, 24.34], [2.31, 5.6, 22.26], [0.87, 5.94, 20.14], [1.27, 1.43, 30.86], [2.1, 0.03, 28.67], [0.5, 8.39, 26.5], [1.29, 1.41, 24.31], [2.17, 0.01, 22.11], [-1.8, 9.59, 19.9], [3.75, 0.03, 30.86], [2.14, 8.39, 28.67], [2.98, 6.99, 26.5], [3.79, 0.04, 24.28], [2.16, 8.33, 22.04], [0.7, 8.48, 19.43]], "largest_force_eV_per_A": 0.013}, "run_times": ["structure search with the learned potential PET-MAD and D3 (78 atoms): 133 s on 16 vCPUs (AMD EPYC).", "r²SCAN+rVV10 relaxation of a slab in our DFT code, 3 runs (36 to 78 atoms): 33 to 424 s each on 16 vCPUs (AMD EPYC).", "r²SCAN+rVV10 single point of a slab in our DFT code, 3 runs (36 to 78 atoms): 41 to 324 s each on 16 vCPUs (AMD EPYC)."]}